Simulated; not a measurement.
{"formula": "In8As7P", "space_group": "F-43m", "property": "Seebeck coefficient against doping and temperature", "of": {"carriers": "electrons"}, "method": {"name": "Boltzmann equation at a constant relaxation time, on HSE06's bands with spin–orbit coupling, as our own script fitted them to its levels and r²SCAN's", "program": "The DFT code and BoltzTraP2 26.3.1", "known_error": "In our tests on 16 doped crystals with gaps under 1 eV in r²SCAN, it missed 66 measured coefficients by 20 μV/K in the median, and nine in ten by under 70."}, "notes": ["BoltzTraP2 interpolated the bands from 55 k-points that symmetry leaves distinct, and misses further points near the edges by about 3 meV.", "The undoped values hang on the gap, and the coefficient above all on the assumption that electrons and holes have the same relaxation time. At 300 and 600 K they hold only for a perfect crystal, since a real one's defects can outnumber so few carriers. At 300 K the coefficient can be tens of μV/K off, since the sums count no state over 18 kT from the Fermi level.", "Each mass is that of one parabolic band with as many electrons and the same conductivity or Seebeck coefficient. Those are of the electrons alone, and count the undoped crystal's own among them.", "While one sign of carrier conducts, the coefficient depends on how the relaxation time changes with energy, and not on its length. The second set of values has scattering in proportion to the density of states, which in doped crystals missed measurements by more, nearly always falling short, and sometimes had the wrong sign.", "The highest power factor is sought among the dopings of 10¹⁷ to 10²¹ per cm³ that give the coefficient the carriers' own sign, and leave the Fermi level within 0.5 eV of the gap.", "Doping only moves the Fermi level in the static crystal's bands, which is crude at 10²¹ per cm³. Phonon drag and polarons are left out, and whether the crystal can be so doped or so heated isn't calculated."], "caution": "Some of these results are doubtful; see the notes after them.", "values": {"net_doping_per_cm3": [1e+18, 1e+19, 1e+20, 1e+21], "seebeck_coefficient_microvolt_per_K": {"300 K": [-105, -35, null, null], "600 K": [-183, -69, null, null], "900 K": [-214, -103, null, null]}, "seebeck_coefficient_with_scattering_by_density_of_states_microvolt_per_K": {"300 K": [-55, -4, null, null], "600 K": [-114, -14, null, null], "900 K": [-151, -30, null, null]}, "conductivity_over_relaxation_time_1e18_per_ohm_m_s": {"300 K": [0.6, 3.7, null, null], "600 K": [0.53, 3.6, null, null], "900 K": [0.54, 3.4, null, null]}, "undoped_seebeck_coefficient_microvolt_per_K": {"300 K": -644, "600 K": -310, "900 K": -201}, "undoped_seebeck_coefficient_with_scattering_by_density_of_states_microvolt_per_K": {"300 K": -742, "600 K": -348, "900 K": -219}, "undoped_conductivity_over_relaxation_time_1e18_per_ohm_m_s": {"300 K": 0.00013, "600 K": 0.033, "900 K": 0.25}, "undoped_carriers_of_each_sign_per_cm3": {"300 K": 160000000000000.0, "600 K": 5.1e+16, "900 K": 4.8e+17}, "fermi_level_above_the_conduction_band_bottom_eV": {"300 K": [0.09, 0.32, null, null], "600 K": [0.05, 0.3, null, null], "900 K": [0.02, 0.28, null, null]}, "conductivity_mass_in_electron_masses": {"300 K": [0.047, 0.076, null, null], "600 K": [0.053, 0.079, null, null], "900 K": [0.062, 0.083, null, null]}, "seebeck_mass_in_electron_masses": {"300 K": [0.038, 0.054, null, null], "600 K": [0.042, 0.055, null, null], "900 K": [0.046, 0.058, null, null]}, "highest_power_factor_over_relaxation_time_1e10_W_per_m_K2_s": {"300 K": 0.68, "600 K": 1.9, "900 K": 3.6}, "doping_at_that_power_factor_per_cm3": {"300 K": 7e+17, "600 K": 2e+18, "900 K": 7e+18}, "seebeck_coefficient_at_that_power_factor_microvolt_per_K": {"300 K": -129, "600 K": -131, "900 K": -118}, "gap_of_these_bands_eV": 0.47}, "structure": {"cell": {"a": 12.114}, "sites": [["In", "16e", 0.1251, 0.1251, 0.1251], ["In", "16e", 0.6228, 0.6228, 0.6228], ["As", "4a", 0, 0, 0], ["As", "24g", 0.5004, 0.25, 0.25], ["P", "4b", 0.5, 0.5, 0.5]], "relaxed_in": "r²SCAN+rVV10", "starting_structure": "an ordered model of a disordered alloy, made by putting other elements into a structure from the Materials Project or the Crystallography Open Database and relaxing it with the learned potential PET-OMat"}, "ground_state": {"method": "r²SCAN+rVV10", "program": "dft", "energy_above_hull_meV_per_atom": 2, "magnetic_order": "none"}, "notes_on_the_results": {"notes": ["The bands are r²SCAN's, corrected by a fit to HSE06's own levels at 33 k-points. Near the edges the fit misses a point that is left out of it by about 4 meV, on average.", "The bands have a gap of 0.47 eV, against a gap of 0.16 eV in r²SCAN with spin–orbit coupling. HSE06 was made self-consistent on a thin k-mesh, which can widen a narrow gap by about 0.05 eV.", "Within 0.3 eV of their bottom, the conduction bands have minima at Γ (one valley).", "The undoped crystal's own electrons and holes change the coefficient by 10 μV/K or more up to 10¹⁸ per cm³ at 900 K, and the second set's often at heavier doping and lower temperature too. Those values hang on the gap, and on giving electrons and holes the same relaxation time.", "A null Seebeck coefficient at one doping is where the Fermi level would lie over 0.5 eV beyond the gap, which wasn't calculated.", "The remaining notes are on the crystal's structure and ground state.", "In r²SCAN+rVV10, a gap as narrow as this crystal's is often half the real one, or less."]}, "run_times": {"this_property": ["r²SCAN single point, 2 runs (16 atoms): 9 s (3×3×3 k-mesh) and 18 s (5×5×5 k-mesh) on 4 vCPUs (AMD EPYC).", "r²SCAN single point with band energies (16 atoms, 4×4×4 k-mesh, bands at 32 k-points): 14 s on 16 vCPUs (AMD EPYC).", "r²SCAN single point with band energies, 2 runs (16 atoms, 4×4×4 k-mesh, bands at 2 k-points): 13 to 15 s each on 4 vCPUs (AMD EPYC).", "r²SCAN+SOC single point with band energies, 5 runs (16 atoms, 4×4×4 k-mesh): from 18 s (bands at 3 k-points) to 50 s (bands at 32 k-points) on 16 vCPUs (AMD EPYC), summing to 2.7 min.", "Gaussian-process model of a hybrid's correction to the bands, 3 runs: 1 to 2 s each on 4 vCPUs (AMD EPYC), summing to 4 s.", "HSE06+SOC single point with band energies, 4 runs (16 atoms, 2×2×2 k-mesh, light settings): from 2.5 min (bands at 6 k-points) to 3.1 min (bands at 9 k-points) on 32 vCPUs (AMD EPYC), summing to 11 min.", "BoltzTraP2, band interpolation and Boltzmann transport (16 atoms, 24 bands, 55 irreducible k-points): 5 s on 4 vCPUs (AMD EPYC).", "BoltzTraP2, band interpolation and search for valleys (16 atoms, 24 bands, 55 irreducible k-points): 5 s on 4 vCPUs (AMD EPYC).", "Together these used 6.8 vCPU-hours."]}}